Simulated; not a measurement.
{"formula": "Fe5Cr(PO4)6", "space_group": "R3", "property": "Bader charges", "method": {"name": "r²SCAN+U (U = 2.5 eV on Fe and 1 eV on Cr), with Bader's analysis of the density", "program": "our DFT code", "known_error": "In our tests on over 100 crystals, our DFT code's and VASP's mean charges of an element differed by 0.01 e in the median, and by about 0.3 e at most, in perchlorates, where our DFT code's match a calculation with all the electrons."}, "notes": ["A Bader charge is not an oxidation state: in a salt it's usually smaller, and in an alloy it also counts how the atoms share the space.", "Our own script averages the atoms' charges, and gives any maximum of the density on a bond between two like atoms of a non-metal or metalloid to those atoms.", "The remaining notes are on the crystal's structure and ground state.", "In our tests on oxides, the gap in r²SCAN with a U missed measured ones by 0.5 eV on average, and was about as often too wide as too narrow.", "r²SCAN+U can choose the wrong magnetic order, or give one to a crystal that really has none."], "structure": {"cell": {"a": 8.552, "c": 20.141}, "sites": [["Fe", "3a", 0, 0, 0], ["Fe", "3a", 0, 0, 0.1449], ["Fe", "3a", 0, 0, 0.352], ["Fe", "3a", 0, 0, 0.4982], ["Fe", "3a", 0, 0, 0.6453], ["Cr", "3a", 0, 0, 0.8572], ["P", "9b", 0.0348, 0.6667, 0.9147], ["P", "9b", 0.0384, 0.3708, 0.4159], ["O", "9b", 0.0083, 0.8042, 0.3102], ["O", "9b", 0.0089, 0.2002, 0.8107], ["O", "9b", 0.0079, 0.8331, 0.9258], ["O", "9b", 0.0098, 0.1772, 0.4269], ["O", "9b", 0.1406, 0.6798, 0.853], ["O", "9b", 0.1413, 0.4604, 0.3531], ["O", "9b", 0.1665, 0.6769, 0.2369], ["O", "9b", 0.1669, 0.487, 0.7375]], "relaxed_in": "r²SCAN+U (U = 2.5 eV on Fe and 1 eV on Cr)", "starting_structure": "a calculated one from the Materials Project"}, "values": {"mean_charges_e": {"Fe": 2.04, "Cr": 2.01, "P": 3.9, "O": -1.48}, "mean_basin_volumes_Å3": {"Fe": 8.0, "Cr": 7.6, "P": 2.8, "O": 14.9}}, "ground_state": {"method": "r²SCAN+U", "program": "our DFT code", "energy_above_hull_meV_per_atom": 38, "magnetic_order": "ferrimagnetic"}, "run_times": {"this_property": ["Our DFT code, r²SCAN+U single point with Bader charges (36 atoms, 98 k-points, spin-polarised): 80 s on 16 vCPUs (AMD EPYC)."]}}